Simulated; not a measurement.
{"formula": "HgCd2O2Cl2", "space_group": "C2/m", "property": "spin–orbit splittings at the band edges", "method": {"name": "r²SCAN with spin–orbit coupling", "program": "dft", "known_error": "In our tests on 11 semiconductors with no atom heavier than tellurium, r²SCAN's split-off energies were typically 5% under the measured ones (in Carrier and Wei, arXiv:cond-mat/0403409), while its gaps are usually too narrow, and its spin splittings have had only one test against measurement (Sakano et al., arXiv:1205.3005)."}, "notes": ["The bands, and so the gap, were made self-consistent with spin–orbit coupling, with no atom moved.", "The crystal has an inversion, which with time reversal keeps every level twofold, so no band's spins are split.", "Coordinates of k are in the reciprocal axes of the conventional cell.", "The remaining notes are on the crystal's structure and ground state.", "The gap of an oxide of Zn, Cd, In or tetravalent Sn in r²SCAN is often half the real one."], "structure": {"cell": {"a": 12.796, "b": 3.659, "c": 6.335, "beta": 111.12}, "sites": [["Hg", "2a", 0, 0, 0], ["Cd", "4i", 0.2417, 0, 0.7693], ["O", "4i", 0.1625, 0, 0.036], ["Cl", "4i", 0.3772, 0, 0.5284]], "relaxed_in": "r²SCAN", "starting_structure": "a calculated one from the Alexandria database"}, "values": {"r²SCAN_gap_without_the_coupling_eV": 1.84, "r²SCAN_gap_with_the_coupling_eV": 1.86, "valence_top_at": "zone-boundary point k = (1, 0, −0.5)", "conduction_bottom_at": "Γ", "valence_spin_splitting_meV": 0, "valence_spin_splitting_coefficient_α_eV_Å": 0, "conduction_spin_splitting_meV": 0, "conduction_spin_splitting_coefficient_α_eV_Å": 0}, "ground_state": {"method": "r²SCAN", "program": "dft", "energy_above_hull_meV_per_atom": 0, "magnetic_order": "none"}, "notes_on_the_results": {"notes": ["Without the coupling, neither edge is a threefold level that lies clear of the other bands, so no split-off energy is given."]}, "run_times": {"this_property": ["r²SCAN+SOC single point with band energies (7 atoms, 80 k-points, with a search for the band edges over many further k-points): 9 s on 16 vCPUs (AMD EPYC)."]}}